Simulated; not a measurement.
{"formula": "Ac2AgOsO8", "space_group": "P-1", "property": "Bader charges", "method": {"name": "r²SCAN, with Bader's analysis of the density", "program": "our DFT code", "known_error": "In our tests on over 100 crystals, our DFT code's and VASP's mean charges of an element differed by 0.01 e in the median, and by about 0.3 e at most, in perchlorates, where our DFT code's match a calculation with all the electrons."}, "notes": ["Sites are numbered by element in the order of the structure's list, and are given only where an element's atoms differ by 0.05 e or more.", "A Bader charge is not an oxidation state: in a salt it's usually smaller, and in an alloy it also counts how the atoms share the space.", "Our own script averages the atoms' charges, and gives any maximum of the density on a bond between two like atoms of a non-metal or metalloid to those atoms.", "Electrons between the atoms, as in an electride, count as an atom's unless the density has a maximum there.", "The values leave out spin–orbit coupling."], "caution": "The crystal's structure or ground state is in some doubt; see the notes after the results.", "structure": {"cell": {"a": 4.364, "b": 5.472, "c": 7.236, "alpha": 84.15, "beta": 87.24, "gamma": 84.68}, "sites": [["Ag", "1a", 0, 0, 0], ["Ac", "2i", 0.3024, 0.4856, 0.7572], ["Os", "1b", 0, 0, 0.5], ["O", "2i", 0.2026, 0.018, 0.7282], ["O", "2i", 0.2147, 0.2459, 0.3758], ["O", "2i", 0.2213, 0.6601, 0.0603], ["O", "2i", 0.2891, 0.7552, 0.4392]], "relaxed_in": "r²SCAN", "starting_structure": "a calculated one from the Alexandria database"}, "values": {"mean_charges_e": {"Ag": 1.0, "Ac": 2.35, "Os": 2.83, "O": -1.07}, "charges_of_unlike_sites_e": {"O1": -1.01, "O2": -1.01, "O3": -1.22, "O4": -1.02}, "mean_basin_volumes_Å3": {"Ag": 18.2, "Ac": 20.5, "Os": 9.1, "O": 12.8}}, "ground_state": {"method": "r²SCAN", "program": "our DFT code", "energy_above_hull_meV_per_atom": 18, "magnetic_order": "none"}, "notes_on_the_results": {"notes": ["The remaining notes are on the crystal's structure and ground state.", "By the formula's charges, there are holes on its Ag or its anions, which r²SCAN may spread too far. So the real crystal may have moments or a gap, as most other salts with such holes do in our calculations."]}, "run_times": {"this_property": ["Our DFT code, r²SCAN single point with Bader charges (12 atoms, 528 k-points): 56 s on 16 vCPUs (Intel Xeon)."]}}